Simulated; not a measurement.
{"material": "amorphous SiO₂/largely crystalline HfO₂ with an oxide layer of 50% Mg and 50% U", "family": "dipole layers between amorphous silica and largely crystalline hafnia", "design": {"dopant": "U", "codopant": "Mg", "share": 50}, "added_cations_1e14_per_cm2": {"Mg": 3.63, "U": 3.63}, "method": "Learned potentials made this structure. NEP89 quenched the two films, and PET-MAD relaxed them, and then, with every mass set to 25 u, melted the middle of the stack at 5000 K, held it at 3200 K for 4.5 ps, cooled it to 1400 K in 9 ps and then to 100 K, and relaxed it. r²SCAN at 500 eV (PAW, Γ point, dipole correction) then relaxed it for up to 12 steps, towards 0.12 eV/Å. Atoms tagged 0 stayed where the potentials put them, and those tagged 2 moved as one body. The undoped stacks' and crystalline oxides' values were calculated beforehand in the DFT code, with the same PAW files. A threshold shift is the vacuum step of a blank, which is the same stack with a layer of HfO₂, less this stack's.", "check_against_measurements": "This method missed its check: for six elements, differences between mean shifts were 0.32 V off, where 0.25 was allowed and predicting no change gives 0.44. That supports a large change's direction, and not its size. The other quantities are unchecked. No measured shift was compared for U.", "limits": "There is no silicon channel, gate metal or fixed charge, and the layer was put at the interface by hand. The potentials have no explicit long-range electrostatics. PET-MAD's energies favour large dipoles more than r²SCAN's do, so it probably exaggerates differences between layers. The slab's free faces can set its gap. The melt's height is fixed by an assumed volume for each oxide, which the added thickness mostly repeats.", "note": "This is one small glass. Its step scatters from glass to glass by 0.6 to 1.2 V, depending on the layer, so only the mean of many is a prediction. A state's shares are as the DFT code divides it among the atoms, and another division would give other shares.", "zero_of_the_shifts": "The blank only adds HfO₂ to HfO₂, which should shift nothing, yet its vacuum step lies 0.26 ± 0.05 V from that of the stack with no layer, for an unknown cause. So the zero of these shifts is unsure by about that much, and those from the blank were mostly more negative than the measured ones.", "threshold_shift_of_all_cells_V": {"mean": -0.366, "standard_error": 0.068, "cells": 126, "mean_from_the_stack_with_no_layer": -0.092}, "r2SCAN": {"vacuum_step_hafnia_less_silica_eV": -1.165, "slab_gap_eV": 0.711, "highest_filled_state_shares": {"O": 0.95, "Si": 0.03, "Hf": 0.0, "Mg": 0.02, "U": 0.0}, "lowest_empty_state_shares": {"O": 0.08, "Si": 0.0, "Hf": 0.0, "Mg": 0.0, "U": 0.92}, "threshold_shift_V": 0.369, "largest_force_left_eV_per_angstrom": 0.112, "dopants": {"Mg": {"effective_coordination_number": 4.06, "oxygen_bond_angstrom": 2.005, "share_of_its_oxygens_on_Si": 0.53, "share_of_its_oxygens_on_Hf": 0.47}, "U": {"effective_coordination_number": 4.26, "oxygen_bond_angstrom": 1.992, "share_of_its_oxygens_on_Si": 0.11, "share_of_its_oxygens_on_Hf": 0.72}}, "Si_O_Si_bridges": 44, "oxygens_on_one_Si": 9, "O_O_bonds": 0}, "structure_from_the_learned_potentials": {"cell_angstrom": [10.5, 10.5, 29.0], "elements": "O Si O O Si O O O Si O O O Si Si O O Si O O Si Si Si O O O O O O O Si Si O O Si O Si Si O Si O O O O O O O Si O O Si O Si O Si O Si O O O Si O O O Si O O Si Si O O O O O O Hf O O Hf O Hf O Hf O O Hf O O O O O O Hf O O Hf Hf O O Hf O Hf O O O O O O Hf Hf Hf O Hf O Hf Hf O Hf O O O O Hf O O O Hf Hf O O Hf O O O Hf O O Hf O O O Hf O O O O O O O Mg Mg U U O O O O O Mg U O O O U Mg O O O O", "tags": "111010011110011110000000011011011100110100001000111110100110100100001011222122221211212122112121111122112111112221121122112212211222121112221221111111111111111111111111", "positions_angstrom": [[8.292, 9.827, 13.003], [6.925, 0.022, 12.328], [5.998, 6.246, 9.046], [5.727, 4.44, 7.31], [5.904, 6.0, 13.155], [9.86, 3.636, 5.911], [4.069, 10.345, 7.649], [9.135, 6.36, 11.011], [0.571, 1.545, 11.973], [6.751, 3.924, 9.704], [7.449, 6.574, 13.029], [3.89, 1.062, 5.307], [5.192, 7.603, 6.095], [7.391, 0.602, 9.205], [0.905, 4.885, 10.04], [3.133, 5.981, 9.305], [1.526, 6.171, 9.297], [2.062, 2.992, 5.659], [9.553, 6.292, 6.069], [6.739, 4.906, 8.468], [4.602, 10.347, 6.104], [10.162, 10.208, 6.537], [0.714, 2.523, 7.847], [4.682, 3.587, 5.223], [3.867, 2.398, 7.565], [5.731, 9.425, 12.09], [2.248, 1.433, 12.23], [0.279, 1.008, 5.739], [8.612, 1.704, 8.959], [9.699, 7.551, 9.986], [3.622, 2.554, 5.946], [0.323, 10.333, 11.874], [4.781, 2.256, 12.077], [4.648, 8.269, 11.556], [6.201, 0.14, 6.272], [4.479, 6.776, 8.938], [9.594, 9.364, 12.129], [0.405, 1.765, 10.337], [4.22, 1.172, 8.591], [3.418, 1.354, 9.959], [7.399, 4.626, 5.335], [4.439, 8.884, 5.397], [8.222, 4.952, 7.782], [5.248, 6.187, 5.3], [5.861, 1.159, 8.925], [1.017, 6.368, 7.776], [5.783, 4.693, 5.718], [9.318, 7.638, 8.404], [1.677, 5.834, 12.42], [1.485, 4.536, 11.548], [3.261, 8.648, 12.268], [3.375, 2.259, 11.324], [10.452, 3.558, 15.503], [8.778, 4.847, 6.235], [4.5, 8.102, 9.956], [7.301, 9.563, 6.774], [8.658, 9.953, 5.996], [0.558, 3.362, 12.256], [5.86, 4.394, 12.948], [10.303, 7.266, 7.16], [7.384, 0.528, 10.851], [10.142, 0.188, 8.091], [4.367, 7.405, 7.465], [9.02, 6.542, 12.635], [7.586, 9.566, 8.377], [0.325, 8.695, 6.506], [10.347, 1.604, 8.858], [0.586, 2.57, 6.231], [8.259, 3.411, 12.491], [6.732, 8.081, 6.372], [9.107, 8.892, 10.656], [0.844, 7.475, 10.059], [8.775, 9.169, 21.763], [5.276, 6.446, 21.962], [1.777, 7.92, 23.348], [7.014, 5.245, 20.062], [3.518, 1.524, 23.772], [0.023, 0.084, 22.242], [5.269, 3.916, 21.766], [0.023, 5.332, 22.249], [3.48, 8.883, 16.054], [5.278, 7.919, 23.352], [3.59, 5.17, 19.957], [5.714, 1.878, 16.275], [7.024, 0.082, 22.249], [1.578, 9.535, 14.084], [7.022, 1.522, 23.777], [0.119, 5.351, 20.099], [0.026, 9.215, 23.715], [1.774, 6.445, 21.96], [1.989, 7.596, 19.013], [7.521, 2.712, 17.193], [1.773, 1.196, 21.956], [10.497, 10.161, 20.043], [8.77, 2.668, 23.353], [1.866, 9.436, 19.609], [6.993, 10.469, 20.153], [1.597, 7.136, 15.258], [5.429, 2.709, 14.145], [7.081, 3.916, 15.343], [1.77, 2.668, 23.349], [7.029, 9.215, 23.725], [4.28, 0.736, 14.336], [8.18, 6.646, 15.76], [3.526, 6.776, 23.772], [5.21, 10.222, 18.004], [9.688, 5.577, 13.792], [5.267, 0.927, 19.555], [8.636, 9.499, 19.543], [3.573, 3.516, 17.057], [0.022, 1.521, 23.773], [3.524, 5.333, 22.247], [8.775, 6.446, 21.961], [8.568, 10.156, 15.808], [1.818, 5.627, 18.898], [8.773, 1.199, 21.96], [10.251, 6.474, 15.758], [0.112, 0.464, 15.896], [3.528, 9.218, 23.723], [0.027, 6.773, 23.776], [5.416, 4.378, 17.571], [8.883, 5.7, 19.211], [5.281, 9.166, 21.767], [5.274, 1.195, 21.963], [6.645, 2.447, 19.036], [8.777, 7.919, 23.35], [7.023, 5.331, 22.25], [9.511, 2.296, 17.963], [8.066, 4.641, 17.662], [3.523, 0.082, 22.246], [7.014, 3.964, 23.726], [1.78, 9.167, 21.762], [5.428, 7.052, 17.14], [5.27, 2.67, 23.351], [8.555, 7.604, 19.085], [8.397, 10.246, 17.719], [5.343, 4.152, 19.64], [8.764, 3.918, 21.768], [7.028, 6.772, 23.777], [1.77, 3.917, 21.766], [1.369, 9.213, 15.924], [0.016, 3.964, 23.723], [3.519, 3.967, 23.724], [1.646, 3.473, 18.122], [2.878, 3.758, 11.168], [6.71, 1.282, 13.3], [4.019, 3.651, 15.13], [1.601, 10.235, 17.812], [1.7, 7.648, 13.087], [6.512, 3.214, 11.372], [0.749, 1.886, 17.212], [4.828, 10.466, 16.081], [2.92, 5.437, 17.153], [3.502, 0.011, 20.126], [9.977, 7.922, 12.9], [10.118, 1.524, 13.338], [10.493, 5.926, 17.614], [3.592, 6.866, 15.928], [6.549, 5.774, 16.363], [2.603, 1.728, 16.468], [6.648, 9.667, 15.507], [5.253, 6.351, 14.625], [9.309, 3.294, 13.991], [2.972, 10.348, 13.116], [5.083, 6.783, 12.038], [4.154, 2.554, 18.94], [8.344, 1.659, 15.63], [9.945, 8.473, 15.969]]}, "structure_after_r2SCAN": {"cell_angstrom": [10.5, 10.5, 29.0], "elements": "O Si O O Si O O O Si O O O Si Si O O Si O O Si Si Si O O O O O O O Si Si O O Si O Si Si O Si O O O O O O O Si O O Si O Si O Si O Si O O O Si O O O Si O O Si Si O O O O O O Hf O O Hf O Hf O Hf O O Hf O O O O O O Hf O O Hf Hf O O Hf O Hf O O O O O O Hf Hf Hf O Hf O Hf Hf O Hf O O O O Hf O O O Hf Hf O O Hf O O O Hf O O Hf O O O Hf O O O O O O O Mg Mg U U O O O O O Mg U O O O U Mg O O O O", "tags": "111010011110011110000000011011011100110100001000111110100110100100001011222122221211212122112121111122112111112221121122112212211222121112221221111111111111111111111111", "positions_angstrom": [[8.4, 9.685, 13.013], [7.014, -0.16, 12.312], [6.004, 6.248, 9.039], [5.727, 4.44, 7.31], [5.976, 5.797, 13.079], [9.86, 3.636, 5.911], [4.069, 10.345, 7.649], [9.133, 6.234, 10.936], [0.625, 1.417, 11.939], [6.757, 3.913, 9.688], [7.503, 6.407, 12.991], [3.89, 1.062, 5.307], [5.192, 7.603, 6.095], [7.398, 0.575, 9.206], [0.953, 4.77, 10.001], [3.145, 5.954, 9.298], [1.536, 6.099, 9.284], [2.062, 2.992, 5.659], [9.553, 6.292, 6.069], [6.739, 4.906, 8.468], [4.602, 10.347, 6.104], [10.162, 10.208, 6.537], [0.714, 2.523, 7.847], [4.682, 3.587, 5.223], [3.867, 2.398, 7.565], [5.864, 9.212, 12.085], [2.289, 1.313, 12.232], [0.279, 1.008, 5.739], [8.613, 1.698, 8.996], [9.703, 7.464, 9.967], [3.622, 2.554, 5.946], [0.433, 10.173, 11.862], [4.832, 2.068, 12.008], [4.732, 8.114, 11.569], [6.201, 0.14, 6.272], [4.479, 6.776, 8.938], [9.695, 9.204, 12.127], [0.439, 1.636, 10.324], [4.22, 1.172, 8.591], [3.378, 1.268, 9.936], [7.399, 4.626, 5.335], [4.439, 8.884, 5.397], [8.222, 4.952, 7.782], [5.248, 6.187, 5.3], [5.859, 1.16, 8.983], [1.017, 6.368, 7.776], [5.783, 4.693, 5.718], [9.318, 7.638, 8.404], [1.707, 5.666, 12.4], [1.511, 4.39, 11.509], [3.355, 8.455, 12.312], [3.4, 2.131, 11.311], [10.407, 3.339, 15.434], [8.778, 4.847, 6.235], [4.521, 8.071, 9.974], [7.301, 9.563, 6.774], [8.658, 9.953, 5.996], [0.583, 3.211, 12.225], [5.938, 4.195, 12.848], [10.303, 7.266, 7.16], [7.418, 0.44, 10.855], [10.142, 0.188, 8.091], [4.367, 7.405, 7.465], [9.06, 6.368, 12.561], [7.586, 9.566, 8.377], [0.325, 8.695, 6.506], [10.347, 1.604, 8.858], [0.586, 2.57, 6.231], [8.306, 3.154, 12.376], [6.732, 8.081, 6.372], [9.129, 8.793, 10.674], [0.842, 7.37, 10.086], [8.858, 8.547, 21.603], [5.358, 5.824, 21.802], [1.859, 7.298, 23.188], [7.088, 4.688, 19.917], [3.6, 0.902, 23.612], [0.105, -0.538, 22.082], [5.351, 3.294, 21.606], [0.105, 4.71, 22.089], [3.563, 8.517, 15.917], [5.36, 7.297, 23.193], [3.654, 4.638, 19.805], [5.694, 1.569, 16.136], [7.106, -0.54, 22.089], [1.575, 9.233, 14.067], [7.104, 0.9, 23.617], [0.205, 4.812, 19.953], [0.108, 8.593, 23.555], [1.856, 5.823, 21.8], [2.052, 7.145, 18.785], [7.546, 2.314, 17.12], [1.855, 0.574, 21.796], [10.562, 9.6, 19.892], [8.852, 2.046, 23.193], [1.938, 8.949, 19.467], [7.049, 9.904, 19.987], [1.655, 6.774, 15.237], [5.481, 2.508, 14.024], [7.118, 3.586, 15.19], [1.852, 2.046, 23.189], [7.111, 8.593, 23.565], [4.292, 0.416, 14.195], [8.221, 6.274, 15.714], [3.608, 6.154, 23.612], [5.297, 9.812, 17.777], [9.714, 5.328, 13.664], [5.348, 0.397, 19.435], [8.704, 8.968, 19.396], [3.652, 3.077, 16.922], [0.105, 0.899, 23.613], [3.606, 4.711, 22.087], [8.857, 5.824, 21.801], [8.583, 9.776, 15.681], [1.884, 5.171, 18.788], [8.855, 0.577, 21.8], [10.299, 6.086, 15.686], [0.138, 0.089, 15.823], [3.61, 8.596, 23.564], [0.109, 6.151, 23.616], [5.536, 3.902, 17.449], [8.951, 5.194, 19.121], [5.363, 8.544, 21.607], [5.356, 0.573, 21.803], [6.722, 1.936, 18.934], [8.859, 7.297, 23.19], [7.105, 4.709, 22.09], [9.565, 1.907, 17.898], [8.148, 4.225, 17.511], [3.605, -0.54, 22.086], [7.096, 3.342, 23.567], [1.862, 8.545, 21.602], [5.429, 6.579, 17.149], [5.352, 2.048, 23.192], [8.591, 7.08, 18.934], [8.479, 9.77, 17.593], [5.402, 3.626, 19.528], [8.847, 3.296, 21.609], [7.11, 6.15, 23.618], [1.853, 3.295, 21.606], [1.413, 8.812, 15.887], [0.098, 3.342, 23.563], [3.601, 3.345, 23.564], [1.703, 3.022, 17.985], [2.922, 3.634, 11.171], [6.768, 1.077, 13.301], [4.017, 3.349, 15.002], [1.685, 9.862, 17.703], [1.781, 7.431, 13.065], [6.559, 3.005, 11.246], [0.765, 1.498, 17.081], [4.811, 10.17, 15.923], [2.995, 4.98, 17.051], [3.609, -0.549, 19.961], [10.022, 7.731, 12.859], [10.173, 1.358, 13.303], [10.568, 5.498, 17.516], [3.626, 6.468, 15.862], [6.596, 5.402, 16.311], [2.617, 1.337, 16.282], [6.647, 9.37, 15.376], [5.342, 6.075, 14.58], [9.267, 3.07, 13.928], [2.862, 10.141, 13.039], [5.142, 6.601, 11.987], [4.238, 2.032, 18.772], [8.386, 1.293, 15.584], [9.985, 8.086, 15.865]]}, "run_times": ["melt and quench of 2 cells with the learned potential PET-MAD, 64 runs (168 atoms): 2,465 to 4,937 s each on 4 vCPUs (AMD EPYC, Intel Xeon).", "r²SCAN relaxation, 128 runs (168 atoms): 427 to 2,432 s each on 16 vCPUs (AMD EPYC, Intel Xeon).", "HSE06 single point, 4 runs (168 atoms): 837 to 1,033 s each on 16 vCPUs (AMD EPYC)."]}